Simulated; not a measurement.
{"molecule": "GeMe2I", "what": "The cross section and rate for the ionisation of iododimethylgermanium by electrons, with its polarisability, in the gas", "formula": "C2H6GeI", "ligands": {"Me": "methyl"}, "about": "Each species is calculated as one molecule in vacuum, in its lowest form found. Molecules are chosen to fill series, and some have never been made.", "series": ["The ions of MMe2I, in the gas", "The ions of GeIX2, in the gas", "The ions of GeMe2X, in the gas", "The ions of GeMeₙI, in the gas", "The ions of GeMe₃₋ₙIₙ, in the gas", "The ions of GeMe2Iₙ, in the gas"], "method": {"structure": "The lowest form found of the neutral, a doublet, from starts that the learned potential OrbMol-v2 proposed. It was relaxed in ωB97X-D3(BJ), in PySCF.", "cross_section": "The binary-encounter-Bethe (BEB) model of Kim and Rudd (Phys. Rev. A 50, 3954), a formula with no fitted constant, on the binding and kinetic energies of Hartree–Fock orbitals from PySCF 2.15.1. Those are in def2-TZVP. The level with the largest share (90%) of the orbital that ωB97X-D3(BJ)'s ion lacks is moved to ωB97M-V's vertical ionisation energy, as is any that lies above that, and the others keep Hartree–Fock's energies, which are often too deep. The rates depend strongly on those levels, so they're rougher than the peak. It's the total over all the ions that a collision gives, but leaves out excitation followed by autoionisation. Orbitals of like energies are listed together. Atoms beyond Ne have that basis uncontracted, and SBKJC core potentials, after Huo and Kim (Chem. Phys. Lett. 319, 576). Ionisation from those cores is left out.", "on_G₀W₀'s_levels": "The same sum, on ωB97X-D3(BJ)'s orbitals in that basis, with their binding energies from PySCF's G₀W₀ (density-fitted, by analytic continuation), and with no level moved. Each estimates a band of the photoelectron spectrum, without spin–orbit coupling, though beyond about 20 eV a real band often breaks up into satellites. Levels that DFT puts deeper than 40 eV only keep DFT's energies, and are marked so. A level's make-up is Löwdin's, in the free atoms' orbitals. Each spin has levels of its own, which only roughly stand for the ion's multiplets.", "dipole_and_polarisability": "ωB97M-V without its VV10 term, in PySCF, with all electrons in x2c-TZVPPall and diffuse functions. The polarisability is the electronic part alone, from the dipole in small static fields."}, "checks_against_measurements": ["On 13 measured peak cross sections of main-group molecules (etchants, CO2 and halides of Si, Ga, Ge and Sn), BEB on Hartree–Fock's levels is off by a mean of 1.54 Å² (20.6%), and it misses the limits that were set beforehand (20% in values, 50% in their differences, and 85% of those with the right sign). Its mean signed error is -9.8%, and its largest is 3.71 Å². Its differences between related molecules are 38% off, and 10 of the 11 that are clearly not zero have the right sign. On those 13, BEB on G₀W₀'s levels is off by 22.7%, and misses the limits too. On 7 more (alcohols, oxides of nitrogen and C2H2), which are too few to judge, the two are off by 12.5% and 20.6%, or 16.1% and 19.5% with a rough value for SiMe4.", "The rates, and the cross sections away from the peak, aren't checked.", "On 240 measured photoelectron bands up to 20 eV, of 50 small closed-shell molecules with no metal (matched in order), G₀W₀ is off by a mean of 0.24 eV (1.6%) and at most 1.0 eV, which passes the limit of 3% that was set beforehand. On 58 measured first bands of closed shells, many with heavy atoms, G₀W₀ is off by a mean of 0.15 eV (1.3%) and at most 0.5 eV, which passes the limit of 3% that was set beforehand. Radicals' aren't checked.", "On 16 measured polarisabilities (of hydrides, halides, three metallocenes and OsO4), ωB97M-V is off by a mean of 0.31 Å³ (3.6%), which passes the limit of 6% that was set beforehand, as do its trends. It had no case like this one, so this counts as unchecked."], "vertical_ionisation_energy_eV": {"ωB97M-V": 7.71, "PBE0-D3(BJ)": 7.67, "r²SCAN-D4": 7.69, "B2GP-PLYP-D3(BJ)": 7.63, "CCSD(T)": 7.67}, "Hartree–Fock_orbitals_[binding_eV,kinetic_eV,electrons]": [[8.5, 16.8, 1, "moved to the ionisation energy"], [9.8, 14.8, 2], [9.9, 12.6, 1], [10.4, 13.0, 1], [11.1, 16.9, 1], [11.6, 17.6, 1], [11.8, 23.8, 1], [12.3, 25.1, 1], [15.4, 26.0, 4], [15.8, 24.4, 4], [16.9, 17.2, 1], [18.1, 16.1, 1], [23.9, 11.6, 2], [25.6, 33.2, 2], [26.5, 28.2, 2], [305.6, 435.9, 4]], "BEB_cross_section_Å²": {"8 eV": 0.0505, "10 eV": 0.466, "12 eV": 1.67, "15 eV": 3.8, "20 eV": 7.32, "30 eV": 11.7, "50 eV": 14.6, "70 eV": 14.7, "100 eV": 13.7, "200 eV": 10.2, "500 eV": 5.68, "1000 eV": 3.38}, "its_peak": {"eV": 60, "Å²": 14.8}, "BEB_rate_coefficient_for_Maxwellian_electrons_m³_per_s": {"kT = 2 eV": {"value": 8.5e-16, "with_the_methods'_highest_and_lowest_ionisation_energies": [8.5e-16, 8.8e-16]}, "kT = 3 eV": {"value": 5.4e-15, "with_the_methods'_highest_and_lowest_ionisation_energies": [5.4e-15, 5.5e-15]}, "kT = 5 eV": {"value": 2.9e-14, "with_the_methods'_highest_and_lowest_ionisation_energies": [2.9e-14, 2.9e-14]}, "kT = 10 eV": {"value": 1.2e-13, "with_the_methods'_highest_and_lowest_ionisation_energies": [1.2e-13, 1.3e-13]}}, "on_G₀W₀'s_levels": {"G₀W₀_levels_[binding_eV,kinetic_eV,electrons,make-up]": [[8.0, 17.8, 1, "47% Ge 4p, 24% I 5p"], [9.5, 15.5, 2, "89% I 5p"], [9.6, 12.9, 1, "93% I 5p"], [9.9, 13.3, 1, "83% I 5p"], [10.7, 17.6, 1, "56% I 5p"], [11.1, 18.0, 1, "53% I 5p"], [11.2, 24.4, 1, "58% C 2p, 23% Ge 4p"], [11.5, 25.4, 1, "61% C 2p, 22% Ge 4p"], [14.4, 26.4, 4, "59% C 2p, 37% H 1s"], [14.8, 24.6, 4, "58% C 2p, 34% H 1s"], [15.7, 17.2, 1, "38% C 2p, 34% Ge 4s"], [16.4, 16.8, 1, "39% Ge 4s, 34% C 2p"], [20.8, 14.1, 2, "74% I 5s"], [22.5, 34.1, 2, "52% C 2s, 38% H 1s"], [23.1, 26.0, 2, "42% C 2s, 29% H 1s"], [279.6, 435.5, 4, "99% C 1s", "DFT's"]], "BEB_cross_section_Å²": {"8 eV": 0.00738, "10 eV": 0.5, "12 eV": 1.91, "15 eV": 4.24, "20 eV": 8.2, "30 eV": 13.0, "50 eV": 16.0, "70 eV": 16.0, "100 eV": 14.8, "200 eV": 11.0, "500 eV": 6.09, "1000 eV": 3.61}, "its_peak": {"eV": 59, "Å²": 16.1}, "BEB_rate_coefficient_for_Maxwellian_electrons_m³_per_s": {"kT = 2 eV": 9.2e-16, "kT = 3 eV": 6e-15, "kT = 5 eV": 3.2e-14, "kT = 10 eV": 1.4e-13}, "agreement": "Its first level, at 7.95 eV, is 3% above ωB97M-V's vertical ionisation energy without its spin–orbit shift. Its peak is 9% above that on Hartree–Fock's levels, and its rate at kT = 3 eV is 11% above theirs."}, "in_ωB97M-V": {"dipole_moment_D": 2.61, "mean_polarisability_Å³": 14.6}, "atoms_in_ωB97X-D3(BJ)_Å": "Ge 0.000 0.000 0.000; C 0.889 0.116 -1.744; H 0.194 -0.168 -2.537; H 1.213 1.148 -1.902; H 1.759 -0.539 -1.773; C -1.497 1.261 0.117; H -1.122 2.267 -0.083; H -1.939 1.236 1.112; H -2.258 1.006 -0.624; I 1.677 0.690 1.734", "run_times": ["ωB97X-D3(BJ) relaxations of a neutral species, with its vibrations, and its single points in four functionals and with spin–orbit coupling, and its ions at that structure, its Hartree–Fock orbitals and its dipole in small fields, in PySCF (10 atoms): 1,147 s on 4 vCPUs (AMD EPYC).", "ωB97X-D3(BJ) single points of a neutral and its cation, with the neutral's Hartree–Fock orbitals and G0W0 levels, in PySCF (10 atoms): 117 s on 4 vCPUs (Intel Xeon)."]}